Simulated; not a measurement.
{"formula": "Ba2V3F12", "space_group": "P-1", "property": "band gap and magnetic moments under pressure", "method": {"name": "r²SCAN+U (U = 1 eV on V), from cells of slightly less and more volume with the shape and atoms relaxed, at 0 K", "program": "dft", "known_error": "In our tests of r²SCAN on nine mostly stiff crystals without moments, the gap's dE/d ln V was on average 1.0 eV from the measured one and its dE/dP 7 meV per GPa, though a soft crystal's error per GPa can be many times that, and those tests say nothing of a magnet's slopes."}, "notes": ["The remaining notes are on the crystal's structure and ground state.", "In our tests on five chlorides and bromides, the gap in r²SCAN with a U was up to 1.5 eV too narrow. We have tested no fluoride, whose gap may be several eV too narrow.", "r²SCAN+U can choose the wrong magnetic order, or give one to a crystal that really has none."], "caution": "Some of these results are doubtful; see the notes after them.", "structure": {"cell": {"a": 5.351, "b": 6.964, "c": 7.545, "alpha": 63.71, "beta": 69.87, "gamma": 73.81}, "sites": [["Ba", "2i", 0.2088, 0.2938, 0.2597], ["V", "1a", 0, 0, 0], ["V", "2i", 0.441, 0.7218, 0.3348], ["F", "2i", 0.0252, 0.7162, 0.012], ["F", "2i", 0.0943, 0.8849, 0.2576], ["F", "2i", 0.2502, 0.4643, 0.5417], ["F", "2i", 0.3051, 0.8495, 0.5419], ["F", "2i", 0.3869, 0.0118, 0.8483], ["F", "2i", 0.4774, 0.4125, 0.862]], "relaxed_in": "r²SCAN+U (U = 1 eV on V)", "starting_structure": "a guess, made by putting other elements into another crystal's structure, and relaxing or resizing it with learned potentials"}, "values": {"gap_slope_with_pressure_meV_per_GPa": 3.4, "gap_slope_with_log_volume_eV": -0.19, "least_direct_gap_slope_with_log_volume_eV": -0.18, "log_moment_slope_with_log_volume": 0.02, "hydrostatic_bulk_modulus_GPa": 54.0}, "ground_state": {"method": "r²SCAN+U", "program": "dft", "energy_above_hull_meV_per_atom": 10, "band_gap_eV": 0.14, "magnetic_order": "ferromagnetic", "kind_of_order_is_decided_in_this_method": false}, "notes_on_the_results": {"notes": ["With 1% less and more volume (steps of 0.01 in ln V), and the shape and atoms relaxed, in the same magnetic order, the pressure changes by +0.56 and −0.52 GPa, which is a bulk modulus of 54.0 GPa. Each 1% of volume changes a by 0.37%, b by 0.12% and c by 0.58%, and the angles too.", "The r²SCAN+U gap changes by +2 meV when squeezed and by −2 meV when stretched, so dE/d ln V is −0.19 eV and dE/dP is 3.4 meV per GPa.", "The gap stays direct, so the least direct gap has nearly the same slope.", "The integral of the spin density's size, which is 0.42 μB per atom, changes by −0.02% when squeezed and by +0.02% when stretched, so d ln m/d ln V is 0.02. The net moment doesn't change.", "A slope of under 1 eV in the volume is within the method's error, so even its sign is unsure.", "The remaining notes are on the crystal's structure and ground state.", "The magnetic order is undecided, since the lowest states are too close to rank with confidence."]}, "run_times": {"this_property": ["r²SCAN+U relaxation in a fixed cell, 11 runs (17 atoms, 175 k-points, spin-polarised): from 41 s (1 step) to 2.3 min (5 steps) on 16 vCPUs, summing to 15 min.", "r²SCAN+U single point with band energies, 3 runs (17 atoms, 175 k-points, bands at 300 k-points, spin-polarised): 43 to 50 s each on 16 vCPUs (AMD EPYC), summing to 2.3 min.", "Together these used 4.6 vCPU-hours."]}}